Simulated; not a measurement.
{"formula": "Hg2ZnTe3", "space_group": "Cc", "property": "point defect", "of": {"defect": "Al on Zn's site"}, "method": {"name": "r²SCAN+rVV10 supercell at one k-point, searched from several starting structures in PBEsol, corrected for its size, and set against HSE06's band edges", "program": "VASP 6.6.1, with our DFT code for the band edges and the permittivity, and pydefect 0.10.1 for the correction", "known_error": "Twenty donors' levels were 0.15 eV from measured ones on average, but the seven deeper than 0.1 eV were 0.4 off and the worst 1.4; formation energies were 0.5 eV off for Schottky and Frenkel pairs, nearly all in halides, and a like calculation of neutral oxygen vacancies was 0.8 eV off."}, "notes": ["The remaining notes are on the crystal's structure and ground state.", "With spin–orbit coupling a gap in r²SCAN+rVV10 is usually too narrow, so it needn't be nearer the real one than the gap without."], "caution": "Some of these results are doubtful; see the notes after them.", "structure": {"cell": {"a": 7.79, "b": 13.539, "c": 7.785, "beta": 109.25}, "sites": [["Hg", "4a", 0, 0.0847, 0], ["Hg", "4a", 0.0037, 0.2551, 0.4996], ["Zn", "4a", 0.0009, 0.42, 0.9984], ["Te", "4a", 0.1163, 0.4261, 0.3588], ["Te", "4a", 0.1212, 0.2603, 0.8824], ["Te", "4a", 0.1428, 0.0846, 0.3833]], "relaxed_in": "r²SCAN+rVV10", "starting_structure": "a calculated one from the Alexandria database"}, "values": {"host_band_gap_eV": 0.66, "stable_charges": [1, 0], "further_charges_may_be_stable": true, "transition_levels": [{"charges": "+1/0", "above_valence_band_eV": 0.66, "below_conduction_band_eV": 0.0, "kind": "shallow donor"}], "formation_energy_with_fermi_level_at_valence_band_top_eV": {"+1": -0.41, "0": 0.25}, "formation_energy_with_fermi_level_in_mid_gap_eV": -0.08, "growth_for_these_energies": {"favours_the_defect": "most", "chemical_potentials_from_elements_at_0_K_eV": {"Al": -0.95, "Zn": -0.75}, "in_equilibrium_with": ["elemental Hg", "solid HgTe from the Materials Project", "solid ZnTe from the Materials Project", "solid HgAl₂Te₄ from the Materials Project"]}}, "ground_state": {"method": "r²SCAN+rVV10", "program": "our DFT code", "energy_above_hull_meV_per_atom": 5, "magnetic_order": "none"}, "notes_on_the_results": {"notes": ["Charges from +1 to −1 were calculated, in a supercell of 48 atoms whose images lie 11.9 Å apart. There, at one mean-value k-point, away from Γ, VASP relaxed ten defect structures with PBEsol, and then, with r²SCAN+rVV10, the best at each charge that the defect held. A relaxation stops, often at its first step in the second functional, once it is predicted to gain under 4 meV more in the first or 8 meV in the second, and that gain is counted. One that runs out of steps may have up to 50 meV left. The size correction (after Kumagai and Oba) uses a static permittivity of 16.3 to 16.6 by axis, from our DFT code's perturbation theory with r²SCAN. That functional gives this crystal a direct gap of only 0.23 eV, so the permittivity is a rough one, from a coarse k-mesh that avoids the points of high symmetry.", "Aligned by the mean electrostatic potential, HSE06's valence-band top lies 0.21 eV below r²SCAN+rVV10's, and its conduction-band bottom 0.24 eV above r²SCAN+rVV10's, whose gap is 0.20 eV with the supercell's settings. Spin–orbit coupling is left out, and may narrow that gap by up to a few tenths of an eV. Unless it is said below, a deep level stays put while those edges move, so its depth changes by that edge's shift.", "The level (+1/0) is shallow: no deeper state of its electron was found by a search that began in PBEsol, and a hydrogen-like model with a calculated band mass of 0.057 free-electron masses binds it by under 0.01 eV.", "At a charge of +1, it has 4 Te at 2.65 Å, where Zn had 4 Te at 2.64 Å.", "These energies put the crystal 5 meV per atom above its competing phases of other formulas, which is within the functional's error, so it is taken as level with them, which narrows the chemical potentials' range or fixes them.", "At a charge of −1 the extra electrons spread widely from each of the search's usual starting structures that settled in PBEsol, whose conduction band lies too low. So four distorted starting structures were relaxed again at a k-point where that band lies 0.16 eV higher. None gave a settled structure with those electrons localised in the gap. A DX centre isn't ruled out.", "With the Fermi level less than 0.41 eV above the valence-band top its energy is below zero, so it would form until it had pushed the Fermi level back.", "With so narrow a gap in r²SCAN the bands are far from parabolic, so the band mass is rough, and so is a shallow level's depth. Only the nearest neighbours are listed, so longer bonds may be left out.", "The remaining notes are on the crystal's structure and ground state.", "In r²SCAN+rVV10, a gap as narrow as this crystal's is often half the real one, or less."]}, "run_times": {"this_property": ["Our DFT code, r²SCAN single point, 2 runs (12 atoms): 32 s (3×3×3 k-mesh) and 72 s (108 k-points) on 4 vCPUs (Intel Xeon).", "Our DFT code, r²SCAN single point with band energies, 4 runs (12 atoms): from 21 s (60 k-points, bands at 4 k-points) to 75 s (4×4×4 k-mesh, bands at 94 k-points) on 4 vCPUs, summing to 2.6 min.", "Our DFT code, HSE06 single point (12 atoms, 36 k-points): 1.7 min on 16 vCPUs (AMD EPYC).", "Our DFT code, HSE06 single point with band energies (12 atoms, 36 k-points, bands at 5 k-points): 4.6 min on 16 vCPUs (Intel Xeon).", "Our DFT code, r²SCAN DFPT permittivity and Born charges with their ground state (12 atoms, 3×3×3 k-mesh): 14 min on 4 vCPUs (AMD EPYC 9R45).", "Our DFT code, r²SCAN DFPT Γ-point phonons with their ground state (12 atoms, 3×3×3 k-mesh): 3.7 min on one H100 GPU.", "pydefect, finite-size charge corrections, 9 runs: 2 to 5 s each on 4 vCPUs (AMD EPYC), summing to 24 s.", "Its runs, timed or not, include those on the perfect crystal, and any on an element, but not those behind its hull of competing phases."]}}